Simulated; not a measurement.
{"formula": "YNiSi", "space_group": "I4_1md", "property": "relaxed structure and formation energy", "method": {"name": "r²SCAN", "program": "dft", "known_error": "On alloys and other crystals with few anions or none in our tests, it missed measured formation enthalpies by 0.05 eV per atom and volumes by 1.5% on average. Its competing phases and elements may have used any of our builds. Put on one zero, their energies agreed within 0.13 meV per atom in nine of ten, but about one magnetic run in fifty ended in another state."}, "notes": ["A learned potential took the relaxation's first steps, and DFT finished it. No distortion of lower symmetry was looked for, except any that an order of spins or orbitals brings, so the crystal may be unstable against one.", "The hull is built from a list of measured and predicted phases of these elements, in the same method. Most of those were relaxed by a learned potential and then loosely by DFT, which in a few left the potential's cell as it was.", "In our tests the cohesive energies of 22 transition metals missed by 0.4 eV per atom on average, and a compound carries its elements' errors in proportion.", "The states at the Fermi level are averaged over about 0.1 eV.", "The formation energy is relative to hcp Y (ferromagnetic in r²SCAN, unlike the real metal; the moments lower that metal by about 40 meV per Y atom), ferromagnetic fcc Ni and diamond Si."], "structure": {"cell": {"a": 3.997, "c": 13.545}, "sites": [["Y", "4a", 0, 0, 0], ["Ni", "4a", 0, 0, 0.4127], ["Si", "4a", 0, 0, 0.5816]], "relaxed_in": "r²SCAN", "before_relaxation": {"source": "a calculated one from the Alexandria database", "space_group": "I4_1md", "cell": {"a": 4.009, "c": 13.632}, "sites": [["Y", "4a", 0, 0, 0], ["Ni", "4a", 0, 0, 0.4136], ["Si", "4a", 0, 0, 0.5822]]}}, "values": {"formation_energy_eV_per_atom": -0.839, "energy_above_hull_meV_per_atom": 0, "cohesive_energy_eV_per_atom": 5.32, "band_gap_eV": 0.0, "states_at_fermi_level_per_eV_per_atom": 0.62, "unenhanced_sommerfeld_coefficient_mJ_per_K2_per_mol_of_atoms": 1.47, "density_g_per_cm3": 5.39, "volume_Å3_per_atom": 18.04, "magnetic_order": "none", "dimensions_of_bonding": 3, "is_polar": true, "nearest_neighbours_Å": {"Ni–Si": 2.28, "Y–Ni": 2.98}, "neighbours": {"Y": "6 Ni (2 at 2.98 and 4 at 3.06 Å) and 6 Si (2 at 3.03 and 4 at 3.04 Å)", "Ni": "3 Si (2 at 2.28 and 1 at 2.29 Å) and 6 Y (2 at 2.98 and 4 at 3.06 Å)", "Si": "3 Ni (2 at 2.28 and 1 at 2.29 Å) and 6 Y (2 at 3.03 and 4 at 3.04 Å)"}, "shortest_distances_of_other_pairs_Å": {"Y–Y": 3.93, "Ni–Ni": 3.93, "Si–Si": 3.93}, "lowest_mixture_of_other_formulas": [{"formula": "Y3Ni4Si4", "space_group": "Immm", "share_of_atoms": 0.611, "formation_energy_eV_per_atom": -0.854, "structure_is_by_analogy": true}, {"formula": "Y3NiSi2", "space_group": "Pnma", "share_of_atoms": 0.267, "formation_energy_eV_per_atom": -0.809, "structure_is_by_analogy": true}, {"formula": "Y3Ni6Si2", "space_group": "Im-3m", "share_of_atoms": 0.122, "formation_energy_eV_per_atom": -0.635, "structure_is_from": "the Materials Project"}], "energy_above_that_mixture_meV_per_atom": -23}, "notes_on_the_results": {"notes": ["Another structure of this formula, one from the Materials Project in space group Pnma, lies 9 meV per atom above the crystal.", "The relaxed crystal is itself among the listed phases, one built by analogy with a form of CeNiSi.", "No lower state came from starting with parallel or opposed spins."]}, "run_times": {"relaxation_and_ground_state": ["The learned potential PET-OMat, first guess at the structure, which DFT may not use (6 atoms): 9 s on 4 vCPUs (AMD EPYC).", "r²SCAN single point, 8 runs (6 atoms): from 7 s (512 k-points, light settings) to 21 s (400 k-points, spin-polarised, light settings) on 4 vCPUs (AMD EPYC), summing to 94 s.", "r²SCAN single point, 2 runs (spin-polarised, light settings): 16 s (12 atoms, 200 k-points) and 48 s (24 atoms, 128 k-points) on 16 vCPUs (AMD EPYC).", "r²SCAN relaxation (6 atoms, 400 k-points, 5 steps): 23 s on 4 vCPUs (Intel Xeon).", "r²SCAN single point with band energies (6 atoms, 400 k-points, bands at 184 k-points): 16 s on 4 vCPUs (AMD EPYC).", "Together these used 27 vCPU-minutes."]}}